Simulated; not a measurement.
{"formula": "BaSrTi2O6", "space_group": "I4mm", "property": "core-level shift in X-ray photoemission", "of": {"line": "Ti 2p", "reference": "titanium, in space group 194"}, "method": {"name": "r²SCAN without spin–orbit coupling, with a core electron taken out of one atom in a supercell of 80 atoms, and the valence electrons relaxed (ΔSCF). Our own script subtracts the reference crystal's result", "program": "VASP 6.6.1, with our DFT code and pydefect 0.10.1 for a charged supercell's images", "known_error": "In our tests on 16 lines of oxides with a gap, 11 shifts were 0.4 to 1.5 eV above the measured ones, by 1.1 on average, and the others, which were Ti's and those of the narrow-gap Bi₂O₂Se, were up to 0.8 below them."}, "notes": ["The hole leaves the supercell charged. The screening part includes a correction of +0.38 eV for its periodic images, with the electrons' permittivity of 5.2 to 5.7 that our DFT code gives in r²SCAN.", "Counted from the valence band's top, as the known error's measurements of such crystals are too, a shift tells as much of that top as of the atom's charge. Counted from the Fermi level, as most spectra are, the line would lie higher by up to that top's real distance from the conduction band. The top is r²SCAN's, whose error differs between kinds of state, so a small shift between two crystals with unlike tops may be the functional's.", "A positive shift is a higher binding energy than the reference's. The initial-state part is from the level's depth in the ground state, and the screening part is positive where the hole is screened less well than in the reference. Satellites, vibrations and surfaces are left out.", "The level's depth is from the crystal's own cell, and the screening part from two runs of the supercell with the same settings, with the hole and without. There the hole's atom is a species of its own, and the others may have softer PAW files.", "The reference was calculated at its measured structure.", "The remaining notes are on the crystal's structure and ground state.", "The gap in r²SCAN is typically 20 to 30% too narrow, by our tests."], "structure": {"cell": {"a": 5.574, "c": 8.021}, "sites": [["Ba", "2a", 0, 0, 0], ["Sr", "2a", 0, 0, 0.4944], ["Ti", "4b", 0, 0.5, 0.2428], ["O", "4b", 0, 0.5, 0.0125], ["O", "8c", 0.2489, 0.2489, 0.2593]], "relaxed_in": "r²SCAN", "starting_structure": "an ordered model of a disordered alloy, made by putting other elements into a structure from the Materials Project or the Crystallography Open Database and relaxing it with the learned potential PET-OMat"}, "values": {"binding_energy_from_the_valence_band_top_eV": 455.48, "binding_energy_shift_eV": 1.68, "initial_state_part_eV": -0.07, "screening_part_eV": 1.75, "counted_from": "the valence band's top", "reference_counted_from": "the Fermi level"}, "ground_state": {"method": "r²SCAN", "program": "our DFT code", "energy_above_hull_meV_per_atom": 10, "magnetic_order": "none"}, "run_times": {"this_property": ["Our DFT code, r²SCAN DFPT permittivity and Born charges with their ground state (10 atoms, 144 k-points, further k-points of its own for the field's response): 14 s on 16 vCPUs (AMD EPYC).", "pydefect, image-charge correction: 2 s on 4 vCPUs (AMD EPYC).", "Its runs, timed or not, include those on its reference."]}}